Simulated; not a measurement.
{"property": "XPS core-level shifts at a defect", "host": "bixbyite In₂O₃", "formula": "In2O3", "space_group": "Ia-3", "defect": "Hf on a site of In next to N on a site of O", "symbol": "Hf_In–N_O(0)", "charge": 0, "series": ["Core-level shifts of N in bixbyite In₂O₃", "Core-level shifts of Hf in bixbyite In₂O₃", "Core-level shifts of the host's atoms around a guest on a site of In next to N on a site of O in bixbyite In₂O₃"], "method": "Every value is calculated by DFT, and not measured, in the plane-wave PAW program VASP 6.6.1. The cell has 160 sites, on a lattice from r²SCAN in our DFT code, with one mean-value k-point, a cutoff of 410 eV and the PAW files Hf_sv_GW, In_d, N and O. The start is the lowest state of this charge in an earlier search of many sites, shapes and spins, in r²SCAN and HSE06. Its relaxation is in the meta-GGA r²SCAN, as a closed shell. That state's bonds, charges and core levels are used to choose at most three atoms, within 5.5 Å of the defect. On that structure, r²SCAN, the screened hybrid HSE06 and the GGA PBEsol give each one's binding energy as the difference of two total energies (ΔSCF), without and with a whole core hole. Its electron leaves the cell, the valence electrons relax, and the atoms and the other core electrons are held. The hole has no spin, and there is no spin–orbit coupling. Such an energy holds a constant of the PAW file, so only its shift is given, from a reference in the same supercell. Our own code aligns each cell with the perfect one by its far atoms' core levels, and takes out the potential of a charged defect's images, as Kumagai and Oba's point charges (Phys. Rev. B 89, 195205) in the crystal's calculated static permittivity. Bader charges are from critic2, with the smooth valence density summed in the whole density's basins, so they can differ from all-electron ones. The warm-ups start from neutral atoms' density, which in a charged cell draws a harmless warning from VASP's mixer (BRMIX).", "definitions": "A positive shift is to a higher binding energy. It's that between two peaks of one sample, with one Fermi level, in the limit of few defects. A defect that moves the Fermi level also moves all the peaks together, which isn't counted. A charged defect's own potential is counted, with no screening by free carriers or by a nearby defect of the other sign. The initial-state part is from the Kohn–Sham core level in the ground state, and the screening part is the rest, which is negative where the electrons screen the hole better than at the reference. The final state is the one that an SCF with a closed shell reached, and there are no satellites, widths or intensities. Few atoms lie beside a dilute defect, so a shift doesn't show that its peak could be seen. A small v is a vacancy.", "lab_check": "This method missed its lab check, whose mark was a mean miss of 25%. On 36 shifts of a host's atom with one or two known bonds changed, r²SCAN's mean miss was 0.63 eV, or 56% of the measured shifts' mean size (59% in HSE06 and 52% in PBEsol). Of the 34 that were measured at 0.3 eV or more, it gave 33 the right sign and 1 almost no shift, but it gave the smaller shift of Si–H in silicon the wrong sign. All are lines of O, C, Si, Ge or As, so no metal's line was checked, and none was measured at a lone defect in a bulk crystal. They are of the same bond at a surface, at an interface or in a film, where its strain, screening and charge differ. Our shift was too large in 13 of the 14 where our defect was charged (mostly O–H), and too small in 15 of the 22 where it was neutral. On 6 shifts between two forms of a guest, mostly in heavily doped or implanted samples, r²SCAN's mean miss was 2.55 eV (89%), with every sign right. Most of that miss is from two shifts in SiO₂ between forms of opposite charge, which it made about 2.5 times too large.", "known_error": "In our tests in r²SCAN, a cell about twice as large moved 35 shifts at 16 charged defects by a mean 0.02 eV (1.5% of their mean size) and at most 0.08, and 12 shifts at 6 neutral ones by a mean 0.04 eV (6%) and at most 0.15, at a deep defect in silicon. A cutoff of 600 eV with harder PAW files for the light elements moved 20 shifts by a mean 0.01 eV (0.7%). Like atoms' core levels in the perfect cells differ by up to 0.04 eV, and mostly by under 0.01, so a shift of under 0.1 eV means little. Searching 61 defects again, with three times the random moves, found a lower state at 7 of their 183 stable charges (4%).", "notes": ["In our tests on a few gas molecules, this PAW file for Hf, with its frozen core, made Hf 4f shifts from the HfO₂ molecule's line about 0.3 eV (19%) larger than all-electron ΔSCF's in PySCF."], "lines": [{"line": "N 1s", "atom": "N1", "which": "the defect's own N", "neighbours_in_r²SCAN": "1 Hf at 2.07 Å and 3 In at 2.13 to 2.20 Å", "Bader_charge_in_r²SCAN_e": -1.57, "against": "the line of N_O(-1) in the same crystal", "shift_eV": {"r²SCAN": 0.42, "HSE06": 0.42, "PBEsol": 0.36}, "agreement_between_methods": "The three methods agree on the sign. They span 0.06 eV, or 15% of their mean size.", "parts_in_r²SCAN_eV": {"initial_state": 0.29, "screening": 0.13}, "alignment_and_images_included_in_r²SCAN_eV": 0.28, "reference_sites_in_r²SCAN": [{"neighbours": "4 In at 2.09 to 2.16 Å", "Bader_charge_e": -1.5}]}, {"line": "Hf 4f", "atom": "Hf2", "which": "the defect's own Hf", "neighbours_in_r²SCAN": "1 N at 2.07 Å and 5 O at 2.07 to 2.21 Å", "Bader_charge_in_r²SCAN_e": 2.56, "against": "the line of Hf_In(+1) in the same crystal", "shift_eV": {"r²SCAN": -0.84, "HSE06": -0.86, "PBEsol": -0.76}, "agreement_between_methods": "The three methods agree on the sign. They span 0.10 eV, or 12% of their mean size.", "parts_in_r²SCAN_eV": {"initial_state": -0.7, "screening": -0.14}, "alignment_and_images_included_in_r²SCAN_eV": -0.29, "reference_sites_in_r²SCAN": [{"neighbours": "6 O at 2.06 to 2.17 Å", "Bader_charge_e": 2.62}]}, {"line": "In 3d", "atom": "In5", "which": "the In whose bonds the defect changes most, or one of several such, which is on or near a site of its own, 2.1 Å from the nearest part of the defect", "neighbours_in_r²SCAN": "1 N at 2.13 Å and 5 O at 2.17 to 2.27 Å", "Bader_charge_in_r²SCAN_e": 1.87, "against": "the line of In on the same kind of site in the perfect crystal", "shift_eV": {"r²SCAN": -0.31, "HSE06": -0.33, "PBEsol": -0.27}, "shift_from_the_mean_line_of_all_its_sites_eV": {"r²SCAN": -0.3, "HSE06": -0.32, "PBEsol": -0.26}, "agreement_between_methods": "The three methods agree on the sign. They span 0.06 eV, or 20% of their mean size.", "parts_in_r²SCAN_eV": {"initial_state": -0.2, "screening": -0.11}, "alignment_and_images_included_in_r²SCAN_eV": 0.0, "reference_sites_in_r²SCAN": [{"share": 0.25, "neighbours": "6 O at 2.18 Å", "Bader_charge_e": 1.94, "shift_from_the_mean_eV": -0.04}, {"is_this_atom's": true, "share": 0.75, "neighbours": "6 O at 2.13 to 2.23 Å", "Bader_charge_e": 1.93, "shift_from_the_mean_eV": 0.01}]}], "structure_in_r²SCAN": {"shape": "One N lies on a 4-fold site of O, with 1 Hf at 2.07 Å and 3 In at 2.13 to 2.20 Å. One Hf lies on a 6-fold site of In, with 1 N at 2.07 Å and 5 O at 2.07 to 2.21 Å. Those two atoms are 2.07 Å apart. The site of In that holds Hf is of kind 2 of 2, which has 6 O at 2.13 to 2.23 Å in the perfect crystal.", "largest_force_eV_per_Å": 0.02, "triplet_above_the_closed_shell_at_this_structure_and_k_point_eV": 1.94, "nearest_and_most_shifted_atoms": {"columns": "atom, x, y and z (Å from the defect's middle), Bader charge (e), and initial-state shift (eV; Hf 4f, In 3d, N 1s and O 1s) from its own site in the perfect crystal, or for one of the defect's own atoms from its reference", "rows": ["N1 0.356 0.643 0.730 -1.57 +0.29", "Hf2 -0.356 -0.642 -0.730 +2.56 -0.70", "O3 -1.887 -1.579 0.305 -1.32 +0.06", "O4 -1.876 0.255 -1.824 -1.32 +0.05", "In5 -0.693 2.184 1.758 +1.87 -0.20", "O6 0.362 -1.947 -2.268 -1.32 +0.06", "In7 1.786 -0.605 1.786 +1.88 -0.11", "O8 0.802 -2.118 0.397 -1.32 -0.10", "In9 1.800 1.873 -0.391 +1.88 -0.16", "O10 0.828 0.730 -1.995 -1.32 -0.16", "O11 3.211 0.302 0.363 -1.29 -0.19", "O12 0.491 3.519 0.361 -1.29 -0.25", "O13 -1.858 0.673 2.781 -1.28 -0.13", "O14 0.476 -1.645 3.211 -1.28 -0.02", "In15 -0.709 -2.868 1.797 +1.93 +0.05", "In16 1.837 -0.657 -3.317 +1.93 +0.07", "O17 0.866 3.006 3.132 -1.29 -0.12", "In18 1.828 4.425 1.784 +1.94 -0.12"]}, "references": {"Hf_In(+1)": "One Hf lies on a 6-fold site of In, with 6 O at 2.06 to 2.17 Å. The site of In that holds Hf is of kind 2 of 2, which has 6 O at 2.13 to 2.23 Å in the perfect crystal.", "N_O(-1)": "One N lies on a 4-fold site of O, with 4 In at 2.09 to 2.16 Å."}, "primitive_cell_Å": ["5.0785 5.0785 5.0785", "5.0785 -5.0785 -5.0785", "-5.0785 5.0785 -5.0785"], "supercell_matrix": [[-1, 1, 0], [-1, -1, -2], [-1, -2, -1]], "nearest_image_Å": 14.4}, "run_times": ["r²SCAN relaxation in VASP, with core levels and a triplet's single point, 3 runs (160 atoms): 981 to 1,346 s each on 16 vCPUs (AMD EPYC, Intel Xeon).", "r²SCAN relaxation of the perfect cell in VASP, with core levels and Bader charges (160 atoms): 545 s on 16 vCPUs (AMD EPYC).", "r²SCAN single point in VASP, and its Bader charges in critic2, 4 runs (160 atoms): 616 to 965 s each on 16 vCPUs (AMD EPYC).", "r²SCAN single points without a core hole and with each, in VASP, from a semilocal warm-up, 5 runs (160 atoms): 545 to 3,259 s each on 16 vCPUs (AMD EPYC, Intel Xeon).", "HSE06 single point without a core hole, in VASP, from a semilocal warm-up, 4 runs (160 atoms): 1,427 to 2,681 s each on 16 vCPUs (AMD EPYC, Intel Xeon).", "HSE06 single point with a core hole, in VASP, from a semilocal warm-up, 8 runs (160 atoms): 1,408 to 4,252 s each on 16 vCPUs (AMD EPYC, Intel Xeon).", "PBEsol single points without a core hole and with each, in VASP, from a semilocal warm-up, 5 runs (160 atoms): 307 to 1,126 s each on 16 vCPUs (AMD EPYC).", "PBEsol single point without a core hole, in VASP, from a semilocal warm-up (160 atoms): 215 s on 16 vCPUs (AMD EPYC)."]}